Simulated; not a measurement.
{"property": "how strain changes a hop's barrier", "host": "rhombohedral LaAlO3", "formula": "LaAlO3", "defect": "an interstitial Be", "symbol": "Be_i", "method": "Plane-wave PAW DFT, in a supercell of 160 sites with one k-point away from Γ, Gaussian smearing of 0.01 eV and no symmetry, at 0 K and without vibrations, dispersion or spin–orbit coupling. The starts are the lowest form and the highest saddle of the lowest path for long-range travel that a search with elastic bands had found in r²SCAN, without strain and with an older build. r²SCAN relaxed the atoms to 0.005 eV/Å without strain, and to 0.01 at each strain of the series. The saddle, to twice those forces, came from a minimum-mode search that tested its curvature and order once but not its ends, and was mostly followed by relaxations across that mode and our own Newton steps along it. HSE06 and PBEsol each moved the atoms again, without strain. Each method has its own lattice and elastic constants, and its cutoff's middle is 570 eV in r²SCAN, 510 eV in HSE06 and 510 eV in PBEsol. Each relaxed cell was searched for lower electronic states. A strained one starts from the unstrained structure and magnetic order, so another form may come lower under strain. Dipoles come from the stress less the perfect supercell's, averaged over the defect's own symmetry. Charged formation energies have Kumagai and Oba's correction, with r²SCAN's static permittivity and its slope in the strain. Their dipoles take the band edge's own slope, in place of the program's estimated offset. A barrier is a plain difference of energies.", "known_error": "This kind missed its check against measurements. The main methods missed five measured migration volumes, all small, by 93% of their mean size on average. Only one was in a host with a gap, germanium, where r²SCAN has the right sign but over twice the size. No saddle's anisotropy was checked. A migration volume can depend on the supercell's size, mostly in oxides and Ge. In r²SCAN a larger supercell changed 13 of 77 migration volumes by over 10% and 0.5 Å³, with a median of 19% among those. Ten of them were among the 32 in oxides, and two among the five in Ge.", "definitions": "Strain and stress are positive in tension. The conventional cell's a lies along x and its b in the plane of x and y, and tensors are listed as xx, yy, zz, yz, xz and xy. The elastic dipole is minus the formation energy's slope in the strain, with the atoms' chemical potentials fixed. The relaxation volume is that energy's slope in the pressure, where 1 Å³ is 6.24 meV/GPa. It's the crystal's change of volume at a fixed number of sites. An atom's listed neighbours are only its nearest, and may leave out bonds that are over about a tenth longer. A charged defect's values depend on where its electrons go, and have the Fermi level tied to the valence band's top unless they name the conduction band. Where a strain splits either edge, dipoles and slopes take its mean. The barrier is the saddle's energy over the lowest form's, which needn't lie beside it, and leaves out the defect's formation. The migration dipole is the saddle's less the mean over the lowest form's orientations, and a positive migration volume means that pressure raises the barrier. Under biaxial strain the crystal is a film on the named plane with a free face, and under uniaxial stress a bar along the named direction with free sides, both by linear elasticity. Slopes are for the printed orientation under each equivalent plane or direction. The series takes at each sign the one that lowers the energy most, as if the defect could turn, and does so for the form and the saddle separately, so it gives the easiest copy of this hop, which needn't be enough for long-range travel. The barrier's slopes hold only while a strain splits the lowest form's orientations by less than kT.", "notes": ["This host's stress is far from linear in a strain of 1%, so its elastic constants, and the volumes and slopes that rest on them, are rough.", "Another path's top lay within 0.15 eV of this saddle, and could come lower under strain.", "This charge needn't be the stable one at a given Fermi level.", "At a biaxial strain of -1% in r²SCAN, the lowest form may have changed its form, as its energy is 17 meV lower than the stresses account for.", "The series has no value for the lowest form at a biaxial strain of -2%, since the whole supercell distorted, so the strained host may not be stable around it.", "At a uniaxial strain of +1% in r²SCAN, the saddle may have changed its form, as its energy is 16 meV higher than the stresses account for.", "The series has no value for the saddle at a biaxial strain of -2%, since the whole supercell distorted, so the strained host may not be stable around it."], "host_crystal": {"space_group": "R-3c", "a_b_c_Å": {"r²SCAN": [5.369, 5.369, 13.111], "HSE06": [5.359, 5.359, 13.07], "PBEsol": [5.354, 5.354, 13.05]}, "volume_per_atom_Å3": {"r²SCAN": 10.91, "HSE06": 10.83, "PBEsol": 10.8}, "bulk_modulus_GPa": {"r²SCAN": 200, "HSE06": 200, "PBEsol": 195}, "elastic_constants_in_r²SCAN_GPa": {"C11": 335, "C12": 164, "C13": 95, "C14": 47, "C24": -47, "C33": 427, "C44": 114, "C56": 47, "C66": 86}, "band_gap_eV": {"r²SCAN": 4.39, "HSE06": 5.46, "PBEsol": 3.94}, "gap_under_pressure_meV_per_GPa": {"r²SCAN": -5.9, "HSE06": -9.1, "PBEsol": -7.3}}, "lowest_form": {"charge": 2, "net_spin_μB": 0, "structure_in_r²SCAN": {"point_group_within_0.1_Å": "1", "in_words": "One Be lies between the sites, with 3 O at 1.49 to 1.51 Å, 2 Al at 2.35 Å and 2 La at 2.45 Å. The host's other largest moves are La by 0.44 Å, La by 0.44 Å, O by 0.42 Å and O by 0.41 Å.", "nearest_atoms_Å": ["Be 0.00 0.00 0.00", "O -1.07 -0.59 0.84", "O 0.45 1.37 0.46", "O 0.42 -0.87 -1.17", "Al -0.91 1.09 1.88", "Al -0.91 -2.13 -0.39", "La -1.09 1.28 -1.78", "La 2.20 -0.63 0.89"]}, "Bader_charges_and_volumes_in_r²SCAN": "Be +1.71 e and 1.3 Å³; the perfect host's Al +2.60 e and 3.0 Å³; the perfect host's La +2.14 e and 16.6 Å³; the perfect host's O -1.58 e and 11.6 Å³", "elastic_dipole_eV": {"r²SCAN": [18.1, 6.5, 19.0, -7.5, 10.1, -8.1], "HSE06": [17.9, 6.2, 18.5, -7.4, 9.7, -8.3], "PBEsol": [17.7, 6.7, 17.7, -6.8, 9.5, -8.3]}, "relaxation_volume_Å3": {"r²SCAN": 11.5, "HSE06": 11.3, "PBEsol": 11.4}, "relaxation_volume_with_the_Fermi_level_at_the_conduction_band_Å3": {"r²SCAN": 9.6, "HSE06": 8.4, "PBEsol": 9.1}}, "saddle": {"charge": 2, "net_spin_μB": 0, "structure_in_r²SCAN": {"point_group_within_0.1_Å": "1", "in_words": "One Be lies between the sites, with 3 O at 1.48 to 1.64 Å, 1 Al at 2.04 Å and 1 La at 2.33 Å. The host's other largest moves are La by 0.50 Å, O by 0.49 Å, O by 0.40 Å and Al by 0.36 Å.", "nearest_atoms_Å": ["Be 0.00 0.00 0.00", "O -0.19 1.46 -0.12", "O -1.14 -0.96 -0.35", "O 0.17 -0.32 1.59", "Al -1.60 0.47 1.17", "O 1.16 0.15 -1.95", "La 1.75 -1.54 -0.11"]}, "Bader_charges_and_volumes_in_r²SCAN": "Be +1.72 e and 1.3 Å³", "elastic_dipole_eV": {"r²SCAN": [16.4, 16.7, 18.0, 0.1, -2.6, -15.9], "HSE06": [14.6, 16.4, 18.1, 0.7, -3.5, -16.7], "PBEsol": [14.0, 17.3, 14.9, 2.0, -2.8, -15.8]}, "relaxation_volume_Å3": {"r²SCAN": 13.6, "HSE06": 13.1, "PBEsol": 12.6}, "relaxation_volume_with_the_Fermi_level_at_the_conduction_band_Å3": {"r²SCAN": 11.7, "HSE06": 10.2, "PBEsol": 10.3}}, "hop": {"largest_moves_between_its_ends": "Be by (0.8, 0.5, 1.4) Å", "barrier_eV": {"r²SCAN": 1.11, "HSE06": 1.08, "PBEsol": 1.0}, "migration_dipole_eV": {"r²SCAN": [4.2, 4.4, -1.0, 0.1, -2.6, -15.9], "HSE06": [2.6, 4.3, -0.4, 0.7, -3.5, -16.7], "PBEsol": [1.9, 5.1, -2.8, 2.0, -2.8, -15.8]}, "migration_volume_Å3": {"r²SCAN": 2.1, "HSE06": 1.8, "PBEsol": 1.2}, "slopes_of_the_barrier": {"meV_per_%_of_biaxial_strain": {"(0 0 1)": {"r²SCAN": -90, "HSE06": -71, "PBEsol": -83}}, "meV_per_%_of_strain_under_uniaxial_stress": {"[1 0 0]": {"r²SCAN": -18, "HSE06": 2, "PBEsol": 37}, "[1 1 0]": {"r²SCAN": 177, "HSE06": 182, "PBEsol": 180}, "[0 1 0]": {"r²SCAN": -220, "HSE06": -231, "PBEsol": -249}}}, "classical_rates_with_an_assumed_prefactor_of_1e13_per_s": {"at_400_°C": {"log10_of_hops_per_s": {"r²SCAN": 4.7, "HSE06": 4.9, "PBEsol": 5.5}, "factor_at_1_GPa_of_pressure": {"r²SCAN": 0.8, "HSE06": 0.83, "PBEsol": 0.88}, "range_of_the_methods_in_decades": 0.8}}}, "agreement_of_the_methods": "Each of the defect's volumes and slopes has 3 methods. Of the 9 that aren't close to zero, they differ on the sign of 1 (the uniaxial slope for the barrier on [1 0 0]), and their range is a median 13% of the largest size.", "series_in_r²SCAN": {"hydrostatic_pressure": {"volume_change_%": [-1.5, 0.0, 1.5], "pressure_GPa": [3.11, 0.0, -2.89], "lowest_form": {"mean_distance_from_Be_to_its_3_nearest_O_Å": [1.502, 1.505, 1.507]}, "saddle": {"mean_distance_from_Be_to_its_3_nearest_O_Å": [1.548, 1.549, 1.549]}, "barrier_eV": [1.149, 1.111, 1.07]}, "biaxial_strain_on_(0 0 1)": {"strain_%": [-2.0, -1.0, 0.0, 1.0, 2.0], "stress_GPa": [-9.87, -4.75, 0.0, 4.41, 8.51], "volume_change_per_unit_strain": 1.56, "lowest_form": {"mean_distance_from_Be_to_its_3_nearest_O_Å": [null, 1.502, 1.505, 1.508, 1.512]}, "saddle": {"mean_distance_from_Be_to_its_3_nearest_O_Å": [null, 1.55, 1.549, 1.564, 1.574]}, "barrier_eV": [null, 1.236, 1.111, 1.04, 0.965]}, "uniaxial_stress_along_[1 0 0]_unless_another_is_named": {"strain_%": [-1.0, 0.0, 1.0], "stress_GPa": [-2.92, 0.0, 3.09], "volume_change_per_unit_strain": 0.35, "lowest_form": {"direction": ["[1 1 0]", null, "[1 0 0]"], "mean_distance_from_Be_to_its_3_nearest_O_Å": [1.503, 1.505, 1.505]}, "saddle": {"direction": ["[1 1 0]", null, "[0 1 0]"], "mean_distance_from_Be_to_its_3_nearest_O_Å": [1.539, 1.549, 1.543]}, "barrier_eV": [1.168, 1.111, 1.038]}}, "run_times": ["r²SCAN relaxation and search for lower states of the perfect supercell, in the DFT code (160 atoms): 339 s on 8 vCPUs (AMD EPYC).", "r²SCAN relaxation and search for lower states, in the DFT code, 2 runs (161 atoms): 245 to 263 s each on 8 vCPUs (AMD EPYC 9755).", "r²SCAN relaxations and searches for lower states under strain of the perfect supercell, in the DFT code, 5 runs (160 atoms): 477 to 950 s each on 8 vCPUs (AMD EPYC).", "r²SCAN relaxations and searches for lower states under strain, in the DFT code (161 atoms): 1,827 s on 8 vCPUs (AMD EPYC 9755).", "r²SCAN saddle search and search for lower states, in the DFT code (161 atoms): 1,145 s on 8 vCPUs (AMD EPYC 9755).", "r²SCAN saddle searches and searches for lower states under strain, in the DFT code (161 atoms): 4,065 s on 8 vCPUs (AMD EPYC 9755).", "HSE06 relaxation and search for lower states of the perfect supercell, in the DFT code (160 atoms): 37 s on one H200.", "HSE06 relaxation and search for lower states, in the DFT code (161 atoms): 35 s on one H100.", "HSE06 saddle search and search for lower states, in the DFT code (161 atoms): 59 s on one H100.", "PBEsol relaxation and search for lower states of the perfect supercell, in the DFT code (160 atoms): 165 s on 8 vCPUs (AMD EPYC).", "PBEsol relaxation and search for lower states, in the DFT code (161 atoms): 205 s on 8 vCPUs (AMD EPYC 9755).", "PBEsol saddle search and search for lower states, in the DFT code (161 atoms): 367 s on 8 vCPUs (AMD EPYC 9755)."]}